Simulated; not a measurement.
{"material": "Ge₀.₉₀₆₂₅Sn₀.₀₉₃₇₅/In₀.₄₃₇₅Ga₀.₅₆₂₅P on Ge(110)", "family": "junctions between semiconductors of different families", "design": {"substrate": "Ge", "face": "110", "first": "Ge0.90625Sn0.09375", "second": "In0.4375Ga0.5625P"}, "junction": "Ge₀.₉₀₆₂₅Sn₀.₀₉₃₇₅/In₀.₄₃₇₅Ga₀.₅₆₂₅P on Ge(110)", "substrate": "Ge", "face": "110", "method": "VASP. Each layer is strained to the substrate's lattice and relaxed in r²SCAN+rVV10. Its band edges are HSE06's, plus the shift that spin–orbit coupling gives the valence edge in r²SCAN. A superlattice of the two, relaxed in r²SCAN, lines them up. An alloy's conduction edge is the centre of its lowest unfolded valley. Its valence edge comes from the centre of its cell's three top levels, split again by the standard three-band formula, with its parents' calculated splitting under this strain and the cell's own strength of spin–orbit coupling.", "check_against_measurements": {"summary": "Against 14 measured junctions between families, the barrier for holes missed by 0.38 eV on average and by up to 0.75. Ten have germanium or its tin alloy as one side, six of them from one laboratory, and all ten steps came out too large in size. Only two join a III–V to a II–VI, and both came out about 0.2 eV too small. The other two, with silicon and copper chloride, came out 0.6 eV too small, and silicon-rich layers were left out of these rules after that was seen. Ten were measured on (001), where the offset depends on the interface's make-up, and all were calculated on (110). Barriers for electrons missed by 0.34 on average, their changes were no better than predicting none, and the gaps weren't scored.", "properties": {"barrier for holes": {"bar": "missed, with values 0.38 eV off on average against a bar of 0.34, though its error in a change is 0.17 where predicting no change has 0.49", "least_change_taken_as_resolved": "0.65 eV"}}, "failed": {"barrier for electrons": "an error in a change of 0.34 eV, against a bar of 0.17 and 0.33 for predicting no change"}}, "limits": "The atoms are at rest and the interfaces abrupt. Each layer is taken as coherent and uniform, whether or not it could be grown so. This method's gaps are mostly too small, by up to about 0.3 eV in cubic III–V compounds, 0.5 in cubic II–VI ones and 0.9 in ZnO, so it can close a narrow gap that is really open. Real interfaces between families mix and dope each other, which is left out. Against the centre of the top levels in cells of 256 atoms, in r²SCAN without spin–orbit coupling, an alloy's valence edge was mostly within 0.04 eV, but up to 0.12 too low in alloys of very unlike anions, whose highest, partly localised level lay up to 0.18 above it. The small cell also mixes the valleys, so the conduction edge can lie 0.3 eV above the cell's lowest level, and is then uncertain by about 0.1.", "definition": "A barrier is the step in energy that a carrier meets in passing from the first layer into the second, as the mean of the superlattice's two interfaces. For electrons it is the second layer's conduction edge less the first's, and for holes the first layer's valence edge less the second's.", "barriers_eV": {"HSE06": {"electrons": 0.376, "holes": 1.116}, "HSE06 with spin–orbit coupling": {"electrons": 0.376, "holes": 1.202}}, "alignment_as_calculated": "of type I, with both carriers in the first layer, though its smaller barrier is near enough to zero for the method's error to change the type", "first_layer": {"material": "Ge0.90625Sn0.09375", "cell": "one special quasirandom structure of 32 atoms", "unstrained_a_by_Vegards_law_A": 5.733, "mean_strain_in_plane_percent": -1.45, "strain_along_growth_axis_percent": 0.89, "mean_tensile_stress_in_plane_GPa": -2.6, "mean_bond_lengths_A": {"Ge–Ge": 2.444, "Ge–Sn": 2.567, "Sn–Sn": 2.69}, "band_gap_eV": {"HSE06": 0.47, "HSE06 with spin–orbit coupling": 0.364}, "HSE06_valleys_above_conduction_edge_eV": {"L": [0.26, 0.24, 0.0, 0.0], "Γ": [0.1], "Δ": [0.43, 0.42, 0.24], "X": [0.59, 0.55, 0.3]}, "splitting_of_top_two_valence_bands_from_its_parents_under_this_strain_eV": 0.105, "small_cells_own_highest_level_above_the_valence_edge_eV": 0.015, "structure_before_relaxing": {"cell_A": [[7.99, 0.0, 0.0], [0.0, 11.3, 0.0], [0.0, 0.0, 8.179]], "symbols": ["Ge", "Ge", "Ge", "Ge", "Ge", "Ge", "Ge", "Ge", "Ge", "Ge", "Ge", "Ge", "Ge", "Ge", "Sn", "Ge", "Ge", "Ge", "Ge", "Ge", "Ge", "Ge", "Ge", "Ge", "Ge", "Ge", "Ge", "Ge", "Ge", "Sn", "Ge", "Sn"], "positions_A": [[0.0, 0.0, 1.022], [0.0, 1.412, 3.067], [1.998, 2.825, 3.067], [1.998, 4.238, 1.022], [0.0, 0.0, 5.112], [0.0, 1.412, 7.157], [1.998, 2.825, 7.157], [1.998, 4.238, 5.112], [0.0, 5.65, 1.022], [0.0, 7.062, 3.067], [1.998, 8.475, 3.067], [1.998, 9.888, 1.022], [0.0, 5.65, 5.112], [0.0, 7.062, 7.157], [1.998, 8.475, 7.157], [1.998, 9.888, 5.112], [3.995, 0.0, 1.022], [3.995, 1.412, 3.067], [5.993, 2.825, 3.067], [5.993, 4.238, 1.022], [3.995, 0.0, 5.112], [3.995, 1.412, 7.157], [5.993, 2.825, 7.157], [5.993, 4.238, 5.112], [3.995, 5.65, 1.022], [3.995, 7.062, 3.067], [5.993, 8.475, 3.067], [5.993, 9.888, 1.022], [3.995, 5.65, 5.112], [3.995, 7.062, 7.157], [5.993, 8.475, 7.157], [5.993, 9.888, 5.112]]}, "structure_after_relaxing": {"cell_A": [[7.99, 0.0, 0.0], [0.0, 11.3, 0.0], [0.0, 0.0, 8.18]], "symbols": ["Ge", "Ge", "Ge", "Ge", "Ge", "Ge", "Ge", "Ge", "Ge", "Ge", "Ge", "Ge", "Ge", "Ge", "Sn", "Ge", "Ge", "Ge", "Ge", "Ge", "Ge", "Ge", "Ge", "Ge", "Ge", "Ge", "Ge", "Ge", "Ge", "Sn", "Ge", "Sn"], "positions_A": [[-0.011, 0.052, 1.056], [-0.003, 1.447, 3.054], [1.979, 2.831, 3.053], [1.979, 4.2, 1.04], [0.062, 0.13, 5.084], [0.015, 1.431, 7.173], [1.997, 2.856, 7.173], [1.98, 4.207, 5.094], [0.001, 5.613, 1.039], [0.013, 7.032, 3.051], [1.994, 8.491, 3.062], [1.988, 9.978, 1.124], [-0.017, 5.637, 5.098], [-0.053, 6.958, 7.177], [1.92, 8.58, 7.149], [1.984, 9.989, 4.999], [4.013, 0.032, 1.042], [3.997, 1.452, 3.054], [6.009, 2.815, 3.067], [6.007, 4.185, 1.054], [3.931, 0.109, 5.095], [3.978, 1.428, 7.172], [5.991, 2.833, 7.157], [6.006, 4.185, 5.08], [3.988, 5.536, 1.125], [3.977, 7.027, 3.045], [5.991, 8.402, 2.983], [6.012, 9.895, 1.048], [4.006, 5.562, 5.003], [4.058, 6.947, 7.169], [6.083, 8.476, 7.259], [6.006, 9.884, 5.104]]}}, "second_layer": {"material": "In0.4375Ga0.5625P", "cell": "one special quasirandom structure of 32 atoms", "unstrained_a_by_Vegards_law_A": 5.632, "mean_strain_in_plane_percent": 0.32, "strain_along_growth_axis_percent": -0.18, "mean_tensile_stress_in_plane_GPa": 0.7, "mean_bond_lengths_A": {"Ga–P": 2.379, "In–P": 2.53}, "band_gap_eV": {"HSE06": 1.961, "HSE06 with spin–orbit coupling": 1.942}, "HSE06_valleys_above_conduction_edge_eV": {"Γ": [0.0], "X": [0.33, 0.33, 0.23], "Δ": [0.35, 0.35, 0.24], "L": [0.25, 0.26, 0.31, 0.33]}, "splitting_of_top_two_valence_bands_from_its_parents_under_this_strain_eV": 0.025, "small_cells_own_highest_level_above_the_valence_edge_eV": 0.013, "structure_before_relaxing": {"cell_A": [[7.99, 0.0, 0.0], [0.0, 11.3, 0.0], [0.0, 0.0, 7.95]], "symbols": ["In", "P", "In", "P", "Ga", "P", "Ga", "P", "In", "P", "In", "P", "Ga", "P", "In", "P", "In", "P", "Ga", "P", "Ga", "P", "Ga", "P", "Ga", "P", "In", "P", "Ga", "P", "Ga", "P"], "positions_A": [[0.0, 0.0, 0.994], [0.0, 1.412, 2.981], [1.998, 2.825, 2.981], [1.998, 4.238, 0.994], [0.0, 0.0, 4.969], [0.0, 1.412, 6.956], [1.998, 2.825, 6.956], [1.998, 4.238, 4.969], [0.0, 5.65, 0.994], [0.0, 7.062, 2.981], [1.998, 8.475, 2.981], [1.998, 9.888, 0.994], [0.0, 5.65, 4.969], [0.0, 7.062, 6.956], [1.998, 8.475, 6.956], [1.998, 9.888, 4.969], [3.995, 0.0, 0.994], [3.995, 1.412, 2.981], [5.993, 2.825, 2.981], [5.993, 4.238, 0.994], [3.995, 0.0, 4.969], [3.995, 1.412, 6.956], [5.993, 2.825, 6.956], [5.993, 4.238, 4.969], [3.995, 5.65, 0.994], [3.995, 7.062, 2.981], [5.993, 8.475, 2.981], [5.993, 9.888, 0.994], [3.995, 5.65, 4.969], [3.995, 7.062, 6.956], [5.993, 8.475, 6.956], [5.993, 9.888, 4.969]]}, "structure_after_relaxing": {"cell_A": [[7.99, 0.0, 0.0], [0.0, 11.3, 0.0], [0.0, 0.0, 7.951]], "symbols": ["In", "P", "In", "P", "Ga", "P", "Ga", "P", "In", "P", "In", "P", "Ga", "P", "In", "P", "In", "P", "Ga", "P", "Ga", "P", "Ga", "P", "Ga", "P", "In", "P", "Ga", "P", "Ga", "P"], "positions_A": [[-0.04, 0.046, 0.959], [-0.111, 1.441, 3.073], [2.011, 2.847, 3.027], [2.094, 4.213, 0.885], [-0.039, 0.072, 5.007], [-0.001, 1.553, 6.868], [2.014, 2.864, 6.902], [1.993, 4.344, 5.072], [-0.029, 5.598, 0.958], [0.002, 6.95, 3.092], [2.023, 8.447, 3.05], [1.997, 9.886, 1.0], [-0.038, 5.603, 5.004], [-0.105, 7.064, 6.844], [2.021, 8.447, 6.9], [2.005, 10.099, 4.976], [4.032, 0.049, 0.956], [4.103, 1.418, 3.084], [5.976, 2.84, 3.035], [5.908, 4.106, 0.997], [4.026, 0.064, 5.006], [3.995, 1.53, 6.851], [5.978, 2.852, 6.911], [5.991, 4.235, 4.973], [4.038, 5.574, 0.956], [3.998, 6.857, 2.986], [5.971, 8.444, 3.04], [5.99, 9.766, 0.886], [4.027, 5.595, 4.997], [4.104, 6.972, 6.939], [5.975, 8.444, 6.9], [5.976, 9.979, 5.078]]}}, "superlattice_before_relaxing": {"cell_A": [[7.99, 0.0, 0.0], [0.0, 11.3, 0.0], [0.0, 0.0, 32.262]], "symbols": ["Ge", "Ge", "Ge", "Ge", "Ge", "Ge", "Ge", "Ge", "Ge", "Ge", "Ge", "Ge", "Ge", "Ge", "Sn", "Ge", "Ge", "Ge", "Ge", "Ge", "Ge", "Ge", "Ge", "Ge", "Ge", "Ge", "Ge", "Ge", "Ge", "Sn", "Ge", "Sn", "Ge", "Ge", "Ge", "Ge", "Ge", "Ge", "Ge", "Ge", "Ge", "Ge", "Ge", "Ge", "Ge", "Ge", "Sn", "Ge", "Ge", "Ge", "Ge", "Ge", "Ge", "Ge", "Ge", "Ge", "Ge", "Ge", "Ge", "Ge", "Ge", "Sn", "Ge", "Sn", "In", "P", "In", "P", "Ga", "P", "Ga", "P", "In", "P", "In", "P", "Ga", "P", "In", "P", "In", "P", "Ga", "P", "Ga", "P", "Ga", "P", "Ga", "P", "In", "P", "Ga", "P", "Ga", "P", "In", "P", "In", "P", "Ga", "P", "Ga", "P", "In", "P", "In", "P", "Ga", "P", "In", "P", "In", "P", "Ga", "P", "Ga", "P", "Ga", "P", "Ga", "P", "In", "P", "Ga", "P", "Ga", "P"], "positions_A": [[7.979, 0.052, 1.056], [7.987, 1.447, 3.054], [1.979, 2.831, 3.053], [1.979, 4.2, 1.04], [0.062, 0.13, 5.084], [0.015, 1.431, 7.173], [1.997, 2.856, 7.173], [1.98, 4.207, 5.094], [0.001, 5.613, 1.039], [0.013, 7.032, 3.051], [1.994, 8.491, 3.062], [1.988, 9.978, 1.124], [7.973, 5.637, 5.098], [7.937, 6.958, 7.177], [1.92, 8.58, 7.149], [1.984, 9.989, 4.999], [4.013, 0.032, 1.042], [3.997, 1.452, 3.054], [6.009, 2.815, 3.067], [6.007, 4.185, 1.054], [3.931, 0.109, 5.095], [3.978, 1.428, 7.172], [5.991, 2.833, 7.157], [6.006, 4.185, 5.08], [3.988, 5.536, 1.125], [3.977, 7.027, 3.045], [5.991, 8.402, 2.983], [6.012, 9.895, 1.048], [4.006, 5.562, 5.003], [4.058, 6.947, 7.169], [6.083, 8.476, 7.259], [6.006, 9.884, 5.104], [7.979, 0.052, 9.237], [7.987, 1.447, 11.234], [1.979, 2.831, 11.233], [1.979, 4.2, 9.221], [0.062, 0.13, 13.264], [0.015, 1.431, 15.353], [1.997, 2.856, 15.353], [1.98, 4.207, 13.274], [0.001, 5.613, 9.219], [0.013, 7.032, 11.231], [1.994, 8.491, 11.242], [1.988, 9.978, 9.305], [7.973, 5.637, 13.278], [7.937, 6.958, 15.357], [1.92, 8.58, 15.329], [1.984, 9.989, 13.179], [4.013, 0.032, 9.222], [3.997, 1.452, 11.234], [6.009, 2.815, 11.247], [6.007, 4.185, 9.234], [3.931, 0.109, 13.276], [3.978, 1.428, 15.352], [5.991, 2.833, 15.338], [6.006, 4.185, 13.26], [3.988, 5.536, 9.305], [3.977, 7.027, 11.225], [5.991, 8.402, 11.163], [6.012, 9.895, 9.228], [4.006, 5.562, 13.183], [4.058, 6.947, 15.349], [6.083, 8.476, 15.439], [6.006, 9.884, 13.284], [7.95, 0.046, 17.319], [7.879, 1.441, 19.434], [2.011, 2.847, 19.387], [2.094, 4.213, 17.245], [7.952, 0.072, 21.368], [7.99, 1.553, 23.228], [2.014, 2.864, 23.262], [1.993, 4.344, 21.433], [7.961, 5.598, 17.319], [0.002, 6.95, 19.452], [2.023, 8.447, 19.411], [1.997, 9.886, 17.361], [7.953, 5.603, 21.364], [7.886, 7.064, 23.204], [2.021, 8.447, 23.261], [2.005, 10.099, 21.337], [4.032, 0.049, 17.316], [4.103, 1.418, 19.445], [5.976, 2.84, 19.396], [5.908, 4.106, 17.357], [4.026, 0.064, 21.366], [3.995, 1.53, 23.211], [5.978, 2.852, 23.271], [5.991, 4.235, 21.334], [4.038, 5.574, 17.317], [3.998, 6.857, 19.347], [5.971, 8.444, 19.4], [5.99, 9.766, 17.247], [4.027, 5.595, 21.357], [4.104, 6.972, 23.299], [5.975, 8.444, 23.26], [5.976, 9.979, 21.439], [7.95, 0.046, 25.27], [7.879, 1.441, 27.385], [2.011, 2.847, 27.338], [2.094, 4.213, 25.196], [7.952, 0.072, 29.318], [7.99, 1.553, 31.179], [2.014, 2.864, 31.213], [1.993, 4.344, 29.384], [7.961, 5.598, 25.269], [0.002, 6.95, 27.403], [2.023, 8.447, 27.361], [1.997, 9.886, 25.312], [7.953, 5.603, 29.315], [7.886, 7.064, 31.155], [2.021, 8.447, 31.211], [2.005, 10.099, 29.287], [4.032, 0.049, 25.267], [4.103, 1.418, 27.395], [5.976, 2.84, 27.347], [5.908, 4.106, 25.308], [4.026, 0.064, 29.317], [3.995, 1.53, 31.162], [5.978, 2.852, 31.222], [5.991, 4.235, 29.285], [4.038, 5.574, 25.267], [3.998, 6.857, 27.298], [5.971, 8.444, 27.351], [5.99, 9.766, 25.198], [4.027, 5.595, 29.308], [4.104, 6.972, 31.25], [5.975, 8.444, 31.211], [5.976, 9.979, 29.39]]}, "superlattice_after_relaxing": {"cell_A": [[7.99, 0.0, 0.0], [0.0, 11.3, 0.0], [0.0, 0.0, 32.262]], "symbols": ["Ge", "Ge", "Ge", "Ge", "Ge", "Ge", "Ge", "Ge", "Ge", "Ge", "Ge", "Ge", "Ge", "Ge", "Sn", "Ge", "Ge", "Ge", "Ge", "Ge", "Ge", "Ge", "Ge", "Ge", "Ge", "Ge", "Ge", "Ge", "Ge", "Sn", "Ge", "Sn", "Ge", "Ge", "Ge", "Ge", "Ge", "Ge", "Ge", "Ge", "Ge", "Ge", "Ge", "Ge", "Ge", "Ge", "Sn", "Ge", "Ge", "Ge", "Ge", "Ge", "Ge", "Ge", "Ge", "Ge", "Ge", "Ge", "Ge", "Ge", "Ge", "Sn", "Ge", "Sn", "In", "P", "In", "P", "Ga", "P", "Ga", "P", "In", "P", "In", "P", "Ga", "P", "In", "P", "In", "P", "Ga", "P", "Ga", "P", "Ga", "P", "Ga", "P", "In", "P", "Ga", "P", "Ga", "P", "In", "P", "In", "P", "Ga", "P", "Ga", "P", "In", "P", "In", "P", "Ga", "P", "In", "P", "In", "P", "Ga", "P", "Ga", "P", "Ga", "P", "Ga", "P", "In", "P", "Ga", "P", "Ga", "P"], "positions_A": [[7.97, 0.076, 1.003], [7.988, 1.589, 2.942], [1.983, 3.0, 2.997], [1.993, 4.296, 0.938], [0.055, 0.285, 4.994], [0.011, 1.577, 7.093], [1.996, 2.999, 7.125], [1.972, 4.34, 5.051], [-0.012, 5.699, 0.994], [0.01, 7.164, 2.986], [1.989, 8.63, 3.041], [1.997, 10.002, 1.04], [7.966, 5.77, 5.028], [7.932, 7.098, 7.099], [1.918, 8.718, 7.114], [1.974, 10.133, 4.968], [4.006, 0.092, 1.03], [3.986, 1.593, 2.99], [5.995, 2.966, 3.002], [5.983, 4.281, 0.956], [3.927, 0.247, 5.026], [3.975, 1.57, 7.096], [5.984, 2.977, 7.116], [6.004, 4.311, 5.031], [3.994, 5.711, 0.931], [3.971, 7.164, 2.924], [5.987, 8.537, 2.935], [5.982, 9.925, 0.936], [4.002, 5.685, 4.888], [4.055, 7.077, 7.068], [6.077, 8.615, 7.208], [6.005, 10.024, 5.052], [7.976, 0.196, 9.151], [7.985, 1.576, 11.157], [1.975, 2.971, 11.185], [1.975, 4.344, 9.173], [0.061, 0.269, 13.194], [0.023, 1.58, 15.256], [2.023, 2.975, 15.251], [1.985, 4.381, 13.208], [-0.003, 5.757, 9.138], [0.011, 7.183, 11.136], [1.988, 8.641, 11.206], [1.987, 10.125, 9.265], [7.974, 5.798, 13.17], [7.932, 7.05, 15.259], [1.962, 8.613, 15.271], [1.992, 10.125, 13.163], [4.011, 0.177, 9.135], [3.997, 1.601, 11.131], [6.011, 2.958, 11.219], [6.003, 4.33, 9.196], [3.93, 0.256, 13.151], [3.979, 1.538, 15.215], [5.975, 2.935, 15.274], [5.999, 4.363, 13.226], [3.985, 5.689, 9.236], [3.978, 7.19, 11.163], [5.995, 8.56, 11.121], [6.008, 10.04, 9.174], [4.003, 5.74, 13.132], [4.061, 6.911, 15.434], [6.043, 8.507, 15.364], [5.994, 10.026, 13.265], [7.958, 0.032, 17.354], [7.88, 1.291, 19.542], [2.008, 2.669, 19.453], [2.073, 4.084, 17.328], [7.959, -0.086, 21.454], [7.995, 1.407, 23.303], [2.016, 2.723, 23.318], [2.001, 4.202, 21.483], [7.966, 5.516, 17.348], [0.006, 6.809, 19.52], [2.022, 8.304, 19.437], [1.989, 9.846, 17.439], [7.961, 5.464, 21.437], [7.892, 6.924, 23.282], [2.024, 8.312, 23.307], [2.013, 9.951, 21.375], [4.042, -0.005, 17.316], [4.114, 1.269, 19.512], [5.989, 2.677, 19.47], [5.934, 3.977, 17.439], [4.033, -0.081, 21.435], [4.0, 1.387, 23.284], [5.984, 2.71, 23.323], [5.994, 4.103, 21.391], [4.033, 5.383, 17.514], [4.003, 6.724, 19.474], [5.982, 8.304, 19.453], [6.02, 9.719, 17.342], [4.031, 5.461, 21.464], [4.108, 6.842, 23.386], [5.982, 8.306, 23.322], [5.981, 9.831, 21.499], [7.956, -0.088, 25.354], [7.883, 1.325, 27.46], [2.014, 2.722, 27.391], [2.097, 4.079, 25.248], [7.951, -0.066, 29.377], [7.983, 1.377, 31.284], [1.994, 2.736, 31.323], [1.996, 4.188, 29.455], [7.966, 5.464, 25.354], [0.005, 6.808, 27.504], [2.026, 8.305, 27.403], [2.0, 9.749, 25.358], [7.954, 5.452, 29.421], [7.888, 6.955, 31.264], [1.994, 8.411, 31.278], [2.001, 9.983, 29.299], [4.034, -0.085, 25.354], [4.106, 1.294, 27.488], [5.977, 2.713, 27.382], [5.911, 3.972, 25.351], [4.03, -0.07, 29.413], [3.997, 1.384, 31.305], [5.992, 2.747, 31.291], [5.992, 4.083, 29.323], [4.039, 5.437, 25.329], [3.998, 6.714, 27.349], [5.972, 8.299, 27.389], [5.995, 9.636, 25.253], [4.028, 5.448, 29.35], [4.09, 6.958, 31.192], [5.988, 8.404, 31.278], [5.986, 9.851, 29.403]]}, "run_times": ["r²SCAN+rVV10 relaxation of a strained layer in VASP, 2 runs (32 atoms): 1,775 to 1,941 s each on 16 vCPUs (AMD EPYC).", "r²SCAN and HSE06 levels of a strained layer in VASP, 2 runs (32 atoms): 2,171 to 3,735 s each on 16 vCPUs (AMD EPYC).", "r²SCAN levels of a strained layer, without and with spin–orbit coupling, in VASP, 2 runs (32 atoms): 725 to 1,237 s each on 16 vCPUs (AMD EPYC).", "r²SCAN relaxation of the superlattice in VASP (128 atoms): 5,502 s on 60 vCPUs (Intel Xeon)."]}